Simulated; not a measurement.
{"formula": "C8H14Cl4CuN4S2", "space_group": "P-1", "property": "orbital make-up of the electronic states", "method": {"name": "r²SCAN+rVV10, with Löwdin's projections of the states", "program": "our DFT code", "known_error": "In our tests on 61 crystals, our DFT code and VASP agreed within 0.05 eV on a centre and 1 point on a share nine times in ten, but another choice of orbitals often changes a share by 10 to 60% of itself, and typically moves a centre by 0.1 eV, or by 0.3 for an early metal's d and 0.7 for a metal's p."}, "notes": ["Our DFT code projects the states on free atoms' orbitals, made orthogonal by Löwdin's method, and our own script averages over energy, so counts and shares are approximate.", "A shell's centre is the mean energy of the middle 80% of its filled states, over all its element's atoms, and its marks are the means around their 10% and 90% points. Its count includes its share of the bonds, so a formally empty shell has one too.", "Energies are from the valence-band top, and states are counted down to −12 eV. A shell may have gaps between its marks, so its centre is a mean and needn't be a level. Weight in a distant band can pull a mark far out, and the centre too.", "The shares of the highest filled and the lowest empty state are means over any states that are degenerate with them. Those within 0.3 eV can differ, since a flatter band nearby can outweigh that state.", "The rest of the states lies in shells that aren't named, such as most elements' outer s, or in no orbital, as between the atoms. Most metals' empty p shells aren't projected on, so their neighbours' counts and shares take in part of that weight.", "The remaining notes are on the crystal's structure and ground state.", "r²SCAN binds monovalent Cu in halides too weakly against divalent Cu and the metal, by 0.3 to 0.5 eV for each Cu atom in our tests against measurement. So it makes the real CuCl, CuBr and CuI unstable, and halides with less Cu too stable.", "Without a U, the gap in r²SCAN+rVV10 of a compound with moments on an open d shell can be several times too narrow.", "r²SCAN+rVV10 can choose the wrong magnetic order, or give one to a crystal that really has none."], "caution": "Some of these results are doubtful; see the notes after them.", "structure": {"cell": {"a": 7.681, "b": 8.405, "c": 13.456, "alpha": 105.26, "beta": 100.24, "gamma": 102.46}, "sites": [["Cu", "2i", 0.0396, 0.0675, 0.2405], ["C", "2i", 0.1607, 0.722, 0.5383], ["C", "2i", 0.2337, 0.4015, 0.0148], ["C", "2i", 0.2912, 0.6799, 0.9815], ["C", "2i", 0.3054, 0.5531, 0.9005], ["C", "2i", 0.3468, 0.562, 0.7982], ["C", "2i", 0.3382, 0.7398, 0.5078], ["C", "2i", 0.4771, 0.1911, 0.6007], ["C", "2i", 0.492, 0.7068, 0.5524], ["N", "2i", 0.196, 0.2664, 0.0479], ["N", "2i", 0.2741, 0.3973, 0.9216], ["N", "2i", 0.3587, 0.7976, 0.4216], ["N", "2i", 0.4313, 0.1389, 0.6792], ["H", "2i", 0.1217, 0.8422, 0.5523], ["H", "2i", 0.051, 0.6245, 0.4743], ["H", "2i", 0.1776, 0.2815, 0.1226], ["H", "2i", 0.1696, 0.6854, 0.6104], ["H", "2i", 0.2122, 0.1537, 0.0053], ["H", "2i", 0.2251, 0.4917, 0.7326], ["H", "2i", 0.2741, 0.2841, 0.8699], ["H", "2i", 0.2521, 0.8249, 0.3773], ["H", "2i", 0.3073, 0.8127, 0.987], ["H", "2i", 0.3002, 0.124, 0.6871], ["H", "2i", 0.4585, 0.5046, 0.7834], ["H", "2i", 0.3868, 0.6953, 0.8], ["H", "2i", 0.4807, 0.3352, 0.3788], ["H", "2i", 0.4843, 0.9124, 0.2788], ["S", "2i", 0.2361, 0.6064, 0.0845], ["S", "2i", 0.3353, 0.2538, 0.513], ["Cl", "2i", 0.0135, 0.1393, 0.6803], ["Cl", "2i", 0.1272, 0.3548, 0.2843], ["Cl", "2i", 0.2562, 0.9875, 0.8462], ["Cl", "2i", 0.2899, 0.0179, 0.1906]], "relaxed_in": "r²SCAN+rVV10", "starting_structure": "a measured one from the Crystallography Open Database"}, "values": {"filled_shells": {"Cu 3d": {"electrons_per_atom": 9.3, "centre_eV": -2.33, "lower_mark_eV": -3.9, "upper_mark_eV": -0.7}, "C 2p": {"electrons_per_atom": 2.7, "centre_eV": -5.37, "lower_mark_eV": -9.3, "upper_mark_eV": -1.6}, "N 2p": {"electrons_per_atom": 3.8, "centre_eV": -6.58, "lower_mark_eV": -10.7, "upper_mark_eV": -1.6}, "H 1s": {"electrons_per_atom": 0.6, "centre_eV": -6.47, "lower_mark_eV": -10.3, "upper_mark_eV": -3.9}, "S 3p": {"electrons_per_atom": 3.7, "centre_eV": -3.95, "lower_mark_eV": -7.5, "upper_mark_eV": -1.3}, "Cl 3p": {"electrons_per_atom": 5.6, "centre_eV": -2.14, "lower_mark_eV": -3.9, "upper_mark_eV": -0.9}}, "shares_within_0.3_eV_of_the_valence_band_top_percent": {"C 2p": 48, "N 2p": 30, "S 3p": 16, "H 1s": 3, "Cl 3p": 3, "Cu 3d": 1, "the rest": 1}, "shares_within_0.3_eV_of_the_conduction_band_bottom_percent": {"Cu 3d": 53, "Cl 3p": 43, "the rest": 3}, "shares_of_the_highest_filled_state_percent": {"C 2p": 45, "N 2p": 30, "S 3p": 18, "H 1s": 3, "Cl 3p": 2, "the rest": 1}, "shares_of_the_lowest_empty_state_percent": {"Cu 3d": 54, "Cl 3p": 41, "C 2p": 1, "N 2p": 1, "the rest": 3}, "other_spins_edge_below_the_valence_band_top_eV": 0.01, "other_spins_edge_above_the_conduction_band_bottom_eV": 2.99, "top_and_bottom_have_opposite_spins": true}, "ground_state": {"method": "r²SCAN+rVV10", "program": "our DFT code", "energy_above_hull_meV_per_atom": 198, "magnetic_order": "ferromagnetic", "kind_of_order_is_decided_in_this_method": false}, "notes_on_the_results": {"notes": ["What a shell has below the lowest energy that is counted, as in the 2s bands of N, O and F, is left out, so its count can be short. That limit may run through a band here, so the marks and centres of N 2p and H 1s may depend on it.", "The remaining notes are on the crystal's structure and ground state.", "The magnetic order is undecided, since the lowest states are too close to rank with confidence.", "The gap depends on the order: in r²SCAN+rVV10 and on the same k-points, another state, with opposed spins and no net moment, has a gap that is 0.08 eV wider."]}, "run_times": {"this_property": ["Our DFT code, r²SCAN+rVV10 single point with density of states (66 atoms, 48 k-points, 280-point k-mesh for the density of states, spin-polarised): 6.1 min on 16 vCPUs (AMD EPYC)."]}}